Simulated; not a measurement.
{"formula": "Ba2Pt3ZnSn4", "space_group": "P-4m2", "property": "orbital make-up of the electronic states", "method": {"name": "r²SCAN, with Löwdin's projections of the states", "program": "our DFT code", "known_error": "In our tests on 61 crystals, our DFT code and VASP agreed within 0.05 eV on a centre and 1 point on a share nine times in ten, but another choice of orbitals often changes a share by 10 to 60% of itself, and typically moves a centre by 0.1 eV, or by 0.3 for an early metal's d and 0.7 for a metal's p."}, "notes": ["Our DFT code projects the states on free atoms' orbitals, made orthogonal by Löwdin's method, and our own script averages over energy, so counts and shares are approximate.", "A shell's centre is the mean energy of the middle 80% of its filled states, over all its element's atoms, and its marks are the means around their 10% and 90% points. Its count includes its share of the bonds, so a formally empty shell has one too.", "In our tests against measurement (in arXiv:1505.05245 and arXiv:2007.11150), r²SCAN put the d states of Zn and Cd 1.6 to 3.2 eV too high.", "Energies are from the Fermi level, and states are counted down to −12 eV, or −17 for Ba 5p, Zn 3d, Sn 5s and Sn 5p. A shell may have gaps between its marks, so its centre is a mean and needn't be a level. Weight in a distant band can pull a mark far out, and the centre too.", "Densities of states are of both spins, and are converged to about 5%, except beside narrow peaks and in dips. Those at the Fermi level are averaged over about 0.1 eV, so beside a steep edge they take in its tail.", "The rest of the states lies in shells that aren't named, such as most elements' outer s, or in no orbital, as between the atoms. Most metals' empty p shells aren't projected on, so their neighbours' counts and shares take in part of that weight.", "The empty d shell of Ba is projected on for the shares, and not for the counts.", "The d shell of Ba is wide enough to take in part of the neighbours' states, so its weight at the Fermi level can be too high.", "These states are calculated without spin–orbit coupling, which would split Ba 5p, Pt 5d and Sn 5p."], "values": {"filled_shells": {"Ba 5p": {"electrons_per_atom": 6.0, "centre_eV": -13.39, "lower_mark_eV": -13.5, "upper_mark_eV": -12.6}, "Pt 5d": {"electrons_per_atom": 9.2, "centre_eV": -3.23, "lower_mark_eV": -4.6, "upper_mark_eV": -1.7}, "Zn 3d": {"electrons_per_atom": 10.0, "centre_eV": -7.5, "lower_mark_eV": -7.9, "upper_mark_eV": -7.2}, "Sn 5s": {"electrons_per_atom": 1.6, "centre_eV": -7.47, "lower_mark_eV": -9.4, "upper_mark_eV": -2.2}, "Sn 5p": {"electrons_per_atom": 3.1, "centre_eV": -2.88, "lower_mark_eV": -6.4, "upper_mark_eV": -0.4}}, "states_at_the_fermi_level_per_eV_per_atom": 0.45, "mean_states_per_eV_per_atom_in_ranges_from_the_fermi_level": {"−1.5 to 0 eV": 0.54, "−0.3 to 0 eV": 0.47, "0 to 0.3 eV": 0.42, "0 to 1.5 eV": 0.37}, "shares_at_the_fermi_level_percent": {"Sn 5p": 45, "Ba 5d": 22, "Pt 5d": 17, "Sn 5s": 3, "the rest": 11}, "states_at_the_fermi_level_per_eV_per_atom_of_its_element": {"Ba 5d": 0.5, "Pt 5d": 0.26, "Zn 3d": 0.011, "Sn 5s": 0.039, "Sn 5p": 0.51}}, "structure": {"cell": {"a": 4.747, "c": 10.837}, "sites": [["Ba", "2g", 0, 0.5, 0.2451], ["Pt", "1a", 0, 0, 0], ["Pt", "2g", 0, 0.5, 0.6217], ["Zn", "1b", 0.5, 0.5, 0], ["Sn", "1c", 0.5, 0.5, 0.5], ["Sn", "1d", 0, 0, 0.5], ["Sn", "2g", 0, 0.5, 0.872]], "relaxed_in": "r²SCAN", "starting_structure": "a calculated one from the Alexandria database"}, "ground_state": {"method": "r²SCAN", "program": "our DFT code", "energy_above_hull_meV_per_atom": 16, "magnetic_order": "none"}, "notes_on_the_results": {"notes": ["Within 1.5 eV of the Fermi level the density of states, per eV and atom and averaged over about 0.1 eV, is highest (0.60) at −0.50 eV. Within 1.5 eV of the Fermi level it is lowest (0.24) at +1.35 eV."]}, "run_times": {"this_property": ["Our DFT code, r²SCAN single point with density of states, 2 runs (10 atoms, 256 k-points, 1,176-point k-mesh for the density of states): 36 s each on 16 vCPUs (AMD EPYC).", "Of these, the runs added for the analysis of the shells (methods run: r²SCAN) used 9.6 vCPU-minutes.", "Of these, the runs added for the analysis of the Fermi level (methods run: r²SCAN) used 9.6 vCPU-minutes.", "A calculation may also rest on runs that weren't added for it."]}}